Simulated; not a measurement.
{"formula": "NaYRuH6", "space_group": "F-43m", "property": "self-trapping of a carrier as a small polaron", "of": {"carrier": "electron"}, "method": {"name": "r²SCAN supercell at one k-point, searched from several distortions in PBEsol, with the carrier's self-interaction avoided by taking its energy from an orbital of the distorted, neutral cell and its forces from a run with a twentieth of it", "program": "VASP 6.6.1, with our DFT code for the permittivities", "known_error": "In 34 cases in oxides and halides, of which only three were free holes, it agreed with measurement on whether a carrier traps itself."}, "notes": ["A starting distortion around a single atom was calculated for Ru and Y, and for no other element.", "The remaining notes are on the crystal's structure and ground state.", "The gap in r²SCAN is typically 20 to 30% too narrow, by our tests."], "values": {"trapping_energy_eV": 0.0}, "structure": {"cell": {"a": 6.994}, "sites": [["Na", "4a", 0, 0, 0], ["Y", "4b", 0.5, 0.5, 0.5], ["Ru", "4c", 0.25, 0.25, 0.25], ["H", "24g", 0.0075, 0.25, 0.25]], "relaxed_in": "r²SCAN", "starting_structure": "a calculated one, made by putting other elements into a structure from the Materials Project or the Crystallography Open Database and relaxing it with the learned potential PET-OMat"}, "ground_state": {"method": "r²SCAN", "program": "our DFT code", "energy_above_hull_meV_per_atom": 0, "magnetic_order": "none"}, "notes_on_the_results": {"notes": ["The supercell has 72 atoms, and its images lie 9.9 Å apart. In that cell, at one mean-value k-point, away from Γ, VASP relaxed two starting distortions with PBEsol, in which none bound the electron, and then the likeliest of them with r²SCAN. In r²SCAN, at that k-point, the undistorted cell's lowest empty orbital is 66% on Ru and 29% on Y, counting only what lies within spheres about the atoms, which would miss much of it if it is s-like.", "No self-trapped electron was found. From the likeliest starting structure it spread too far to count as localised in both functionals, even when the forces that it exerts on the atoms were artificially increased. So the trapping energy is given as 0. A large polaron, wider than the cell, isn't ruled out."]}, "run_times": {"this_property": ["Our DFT code, r²SCAN single point (9 atoms, 5×5×5 k-mesh): 5 s on 4 vCPUs (Intel Xeon).", "Our DFT code, r²SCAN DFPT Γ-point phonons, permittivity and Born charges with their ground state (9 atoms, 6×6×6 k-mesh, further k-points of its own for the field's response): 20 s on 16 vCPUs (Intel Xeon)."]}}